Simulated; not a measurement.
{"series": "Ions by the loss of NC4H8 from MCl2(NC4H8), in the gas", "what_changes": "the central atom, M", "about": "These values are gathered from the members' own records, and the series may have further members that aren't given here. A pair of members is compared in the methods that have both. The methods disagree on it if two put it in opposite orders, each by more than any stated margin, and it's otherwise too close to tell if one is within that margin. Signs are counted likewise. A percentage is null where the mean size is within the margin. Agreement between methods doesn't show that they're right.", "quantities": [{"quantity": "the threshold at 0 K of dissociative attachment, with the electron on what is lost, in eV", "methods_and_checks": ["A threshold is the least energy that an electron has to bring for the parts at rest, with no barrier or resonance calculated, and a negative one means that the step gives out energy. Single points in PySCF, in a triple-zeta basis with diffuse functions (quadruple zeta for CCSD(T)), on ωB97X-D3(BJ) structures, with a shared spin–orbit shift and, unless the value is vertical, zero-point energy. A member may never have been made. Each ion has the lowest form that any start reached. Other isomers weren't searched for, and may lie lower. Thresholds of attachment aren't checked against measurements."], "members": [{"member": "e⁻ + BCl2(NC4H8) → BCl2 + NC4H8⁻", "ωB97M-V": 4.97, "PBE0-D3(BJ)": 4.8, "r²SCAN-D4": 4.54, "B2GP-PLYP-D3(BJ)": 4.86, "CCSD(T)": 4.82}, {"member": "e⁻ + AlCl2(NC4H8) → AlCl2 + NC4H8⁻", "ωB97M-V": 3.51, "PBE0-D3(BJ)": 3.31, "r²SCAN-D4": 3.18, "B2GP-PLYP-D3(BJ)": 3.45, "CCSD(T)": 3.43}, {"member": "e⁻ + GaCl2(NC4H8) → GaCl2 + NC4H8⁻", "ωB97M-V": 2.58, "PBE0-D3(BJ)": 2.52, "r²SCAN-D4": 2.38, "B2GP-PLYP-D3(BJ)": 2.67, "CCSD(T)": 2.68}, {"member": "e⁻ + InCl2(NC4H8) → InCl2 + NC4H8⁻", "ωB97M-V": 1.82, "PBE0-D3(BJ)": 1.73, "r²SCAN-D4": 1.57, "B2GP-PLYP-D3(BJ)": 1.84, "CCSD(T)": 1.84}], "agreement": {"margin": 0.05, "all methods": {"on_each_member's_sign": {"agree": 4, "disagree": 0}, "on_each_pair's_order": {"agree": 6, "disagree": 0}}, "PBE0-D3(BJ) against ωB97M-V": {"on_each_member's_sign": {"agree": 4, "disagree": 0}, "on_each_pair's_order": {"agree": 6, "disagree": 0}, "mean_difference": -0.13, "mean_absolute_difference_as_percent_of_the_mean_size": 4.0, "mean_absolute_difference_in_changes_between_members_as_percent_of_their_mean_size": 4.8}, "r²SCAN-D4 against ωB97M-V": {"on_each_member's_sign": {"agree": 4, "disagree": 0}, "on_each_pair's_order": {"agree": 6, "disagree": 0}, "mean_difference": -0.302, "mean_absolute_difference_as_percent_of_the_mean_size": 9.4, "mean_absolute_difference_in_changes_between_members_as_percent_of_their_mean_size": 7.4}, "B2GP-PLYP-D3(BJ) against ωB97M-V": {"on_each_member's_sign": {"agree": 4, "disagree": 0}, "on_each_pair's_order": {"agree": 6, "disagree": 0}, "mean_difference": -0.015, "mean_absolute_difference_as_percent_of_the_mean_size": 2.2, "mean_absolute_difference_in_changes_between_members_as_percent_of_their_mean_size": 6.6}, "CCSD(T) against ωB97M-V": {"on_each_member's_sign": {"agree": 4, "disagree": 0}, "on_each_pair's_order": {"agree": 6, "disagree": 0}, "mean_difference": -0.0275, "mean_absolute_difference_as_percent_of_the_mean_size": 2.7, "mean_absolute_difference_in_changes_between_members_as_percent_of_their_mean_size": 8.2}}}, {"quantity": "the threshold at 0 K of dissociative ionisation, in eV", "methods_and_checks": ["A threshold is the least energy that an electron has to bring for the parts at rest, with no barrier or resonance calculated, and a negative one means that the step gives out energy. Single points in PySCF, in a triple-zeta basis with diffuse functions (quadruple zeta for CCSD(T)), on ωB97X-D3(BJ) structures, with a shared spin–orbit shift and, unless the value is vertical, zero-point energy. A member may never have been made. Each ion has the lowest form that any start reached. Other isomers weren't searched for, and may lie lower. The check that follows covers only the members that are marked as within it. On 16 measured thresholds of dissociative ionisation (of halomethanes, three hydrides and three carbonyls), ωB97M-V is off by a mean of 0.25 eV (2.1%), which passes the limit of 3% that was set beforehand, as do its trends."], "members": [{"member": "e⁻ + BCl2(NC4H8) → BCl2⁺ + NC4H8 + 2 e⁻", "ωB97M-V": 12.67, "PBE0-D3(BJ)": 12.66, "r²SCAN-D4": 12.47, "B2GP-PLYP-D3(BJ)": 12.7, "CCSD(T)": 12.78}, {"member": "e⁻ + AlCl2(NC4H8) → AlCl2⁺ + NC4H8 + 2 e⁻", "ωB97M-V": 11.74, "PBE0-D3(BJ)": 11.66, "r²SCAN-D4": 11.59, "B2GP-PLYP-D3(BJ)": 11.8, "CCSD(T)": 11.87}, {"member": "e⁻ + GaCl2(NC4H8) → GaCl2⁺ + NC4H8 + 2 e⁻", "ωB97M-V": 11.2, "PBE0-D3(BJ)": 11.11, "r²SCAN-D4": 11.09, "B2GP-PLYP-D3(BJ)": 11.31, "CCSD(T)": 11.41}, {"member": "e⁻ + InCl2(NC4H8) → InCl2⁺ + NC4H8 + 2 e⁻", "ωB97M-V": 10.41, "PBE0-D3(BJ)": 10.29, "r²SCAN-D4": 10.26, "B2GP-PLYP-D3(BJ)": 10.51, "CCSD(T)": 10.58}], "agreement": {"margin": 0.05, "all methods": {"on_each_member's_sign": {"agree": 4, "disagree": 0}, "on_each_pair's_order": {"agree": 6, "disagree": 0}}, "PBE0-D3(BJ) against ωB97M-V": {"on_each_member's_sign": {"agree": 4, "disagree": 0}, "on_each_pair's_order": {"agree": 6, "disagree": 0}, "mean_difference": -0.075, "mean_absolute_difference_as_percent_of_the_mean_size": 0.7, "mean_absolute_difference_in_changes_between_members_as_percent_of_their_mean_size": 4.6}, "r²SCAN-D4 against ωB97M-V": {"on_each_member's_sign": {"agree": 4, "disagree": 0}, "on_each_pair's_order": {"agree": 6, "disagree": 0}, "mean_difference": -0.152, "mean_absolute_difference_as_percent_of_the_mean_size": 1.3, "mean_absolute_difference_in_changes_between_members_as_percent_of_their_mean_size": 3.7}, "B2GP-PLYP-D3(BJ) against ωB97M-V": {"on_each_member's_sign": {"agree": 4, "disagree": 0}, "on_each_pair's_order": {"agree": 6, "disagree": 0}, "mean_difference": 0.075, "mean_absolute_difference_as_percent_of_the_mean_size": 0.7, "mean_absolute_difference_in_changes_between_members_as_percent_of_their_mean_size": 3.8}, "CCSD(T) against ωB97M-V": {"on_each_member's_sign": {"agree": 4, "disagree": 0}, "on_each_pair's_order": {"agree": 6, "disagree": 0}, "mean_difference": 0.155, "mean_absolute_difference_as_percent_of_the_mean_size": 1.3, "mean_absolute_difference_in_changes_between_members_as_percent_of_their_mean_size": 4.6}}}, {"quantity": "the threshold at 0 K of dissociative attachment, with the electron on what remains, in eV", "methods_and_checks": ["A threshold is the least energy that an electron has to bring for the parts at rest, with no barrier or resonance calculated, and a negative one means that the step gives out energy. Single points in PySCF, in a triple-zeta basis with diffuse functions (quadruple zeta for CCSD(T)), on ωB97X-D3(BJ) structures, with a shared spin–orbit shift and, unless the value is vertical, zero-point energy. A member may never have been made. Each ion has the lowest form that any start reached. Other isomers weren't searched for, and may lie lower. Thresholds of attachment aren't checked against measurements."], "members": [{"member": "e⁻ + BCl2(NC4H8) → BCl2⁻ + NC4H8", "ωB97M-V": 4.04, "PBE0-D3(BJ)": 4.05, "r²SCAN-D4": 3.9, "B2GP-PLYP-D3(BJ)": 4.17, "CCSD(T)": 4.01}, {"member": "e⁻ + AlCl2(NC4H8) → AlCl2⁻ + NC4H8", "ωB97M-V": 1.58, "PBE0-D3(BJ)": 1.5, "r²SCAN-D4": 1.54, "B2GP-PLYP-D3(BJ)": 1.74, "CCSD(T)": 1.7}, {"member": "e⁻ + GaCl2(NC4H8) → GaCl2⁻ + NC4H8", "ωB97M-V": -0.04, "PBE0-D3(BJ)": -0.04, "r²SCAN-D4": -0.12, "B2GP-PLYP-D3(BJ)": 0.17, "CCSD(T)": 0.19}, {"member": "e⁻ + InCl2(NC4H8) → InCl2⁻ + NC4H8", "ωB97M-V": -0.99, "PBE0-D3(BJ)": -1.07, "r²SCAN-D4": -1.18, "B2GP-PLYP-D3(BJ)": -0.96, "CCSD(T)": -0.9}], "agreement": {"margin": 0.05, "all methods": {"on_each_member's_sign": {"agree": 3, "disagree": 1}, "on_each_pair's_order": {"agree": 6, "disagree": 0}}, "PBE0-D3(BJ) against ωB97M-V": {"on_each_member's_sign": {"agree": 3, "disagree": 0, "too_close_to_tell": 1}, "on_each_pair's_order": {"agree": 6, "disagree": 0}, "mean_difference": -0.0375, "mean_absolute_difference_as_percent_of_the_mean_size": 2.6, "mean_absolute_difference_in_changes_between_members_as_percent_of_their_mean_size": 2.1}, "r²SCAN-D4 against ωB97M-V": {"on_each_member's_sign": {"agree": 3, "disagree": 0, "too_close_to_tell": 1}, "on_each_pair's_order": {"agree": 6, "disagree": 0}, "mean_difference": -0.113, "mean_absolute_difference_as_percent_of_the_mean_size": 6.8, "mean_absolute_difference_in_changes_between_members_as_percent_of_their_mean_size": 3.1}, "B2GP-PLYP-D3(BJ) against ωB97M-V": {"on_each_member's_sign": {"agree": 3, "disagree": 0, "too_close_to_tell": 1}, "on_each_pair's_order": {"agree": 6, "disagree": 0}, "mean_difference": 0.132, "mean_absolute_difference_as_percent_of_the_mean_size": 8.0, "mean_absolute_difference_in_changes_between_members_as_percent_of_their_mean_size": 3.4}, "CCSD(T) against ωB97M-V": {"on_each_member's_sign": {"agree": 3, "disagree": 0, "too_close_to_tell": 1}, "on_each_pair's_order": {"agree": 6, "disagree": 0}, "mean_difference": 0.102, "mean_absolute_difference_as_percent_of_the_mean_size": 7.1, "mean_absolute_difference_in_changes_between_members_as_percent_of_their_mean_size": 4.8}}}]}